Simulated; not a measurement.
{"formula": "Cu2MgRh4S8", "space_group": "R-3m", "property": "large polarons", "method": {"name": "r²SCAN, by Fröhlich's model and Feynman's solution of it, from the band masses, the Born charges and the vibrations at Γ", "program": "dft", "known_error": "In our tests on six simple semiconductors and halides, the electrons' coupling lay within 20% of the value that follows from measurements in five (listed by Devreese, arXiv:cond-mat/0004497) and was half of it in CuCl (whose measured phonon we took from memory), and holes, edges of d or f bands and compounds of Pb, Bi or Po weren't tested."}, "notes": ["Masses are in electron masses, at the polar phonons' energy from each band edge, and α is the Fröhlich coupling. The model leaves out short-range forces, which can trap a carrier whatever its α.", "Here k is in the reciprocal vectors of the cell that is given.", "The remaining notes are on the crystal's structure and ground state.", "r²SCAN puts Cu's and Ag's filled d levels too high, so such a compound's gap is typically 0.6 to 1.1 eV too narrow, and can close."], "caution": "Some of these results are doubtful; see the notes after them.", "structure": {"cell": {"a": 6.958, "c": 17.733}, "sites": [["Cu", "6c", 0, 0, 0.1402], ["Mg", "3a", 0, 0, 0], ["Rh", "3b", 0, 0, 0.5], ["Rh", "9e", 0.5, 0, 0], ["S", "6c", 0, 0, 0.2643], ["S", "18h", 0.1533, 0.8467, 0.5861]], "relaxed_in": "r²SCAN", "starting_structure": "a calculated one from the Materials Project"}, "values": {"electron_frohlich_coupling": 0.406, "electron_polaron_binding_meV": 7.5, "electron_polaron_mass_m_e": 0.63, "hole_frohlich_coupling": null, "hole_polaron_binding_meV": null, "hole_polaron_mass_m_e": null, "mean_longitudinal_polar_phonon_meV": 18}, "ground_state": {"method": "r²SCAN", "program": "dft", "energy_above_hull_meV_per_atom": 59, "magnetic_order": "none"}, "notes_on_the_results": {"notes": ["ε∞ is 15.14 and ε₀ is 21.1, and 1/ε∞ − 1/ε₀, as a mean over directions, is 0.0184. The longitudinal polar modes that screen most lie between 9 and 39 meV. One mean stands for them only roughly.", "Electrons, at the zone-boundary point k = (0, 0.5, 1): the conductivity mass is 0.58, and α uses ⟨√m⟩² = 0.61. Summed over the polar modes, α is 0.41, and with a mean phonon of 18 meV the length √(ħ/2mω) is 18.5 Å. The polaron is bound by 7.5 meV, and its mass is 0.63.", "Holes, at a point near k = (0.25, 0.38, 1): the conductivity mass is 1.6, and α uses ⟨√m⟩² = 2.0. Summed over the polar modes, α is 0.69, and with a mean phonon of 19 meV the length √(ħ/2mω) is 10.1 Å. The polaron is bound by 13.1 meV, and its mass is 2.0. With the band's anisotropy, the coupling adds to the polaron's mass, to first order, as α = 0.99 would in a round band. By direction and band, the masses run from about 0.68 to 18 or more, so one mass stands for them only roughly. The band is no ellipsoid, and by a rough estimate its warping could change the polaron's mass by a tenth to a fifth. None of these numbers for the holes counts as a value, since in some directions their band turns back short of the energy at which its mass is fitted, so that the fitted masses jump from one direction to the next.", "Each band within 0.12 eV of an edge is calculated out to 0.4 Å⁻¹ from it, and interpolated smoothly between the calculated directions. The conductivity mass is from the carriers' mean squared speed in those bands, by Boltzmann's weights. Their kT is set to two fifths of the phonons' energy, so that a parabolic band's current would be carried at that energy.", "For the coupling and the range of masses, a band is taken as a parabola in each direction, which understates α and the polaron's mass where it flattens further out. Where it doesn't reach the phonons' energy, the parabola is fitted where it comes nearest to that, and is rough. In the coupling, a split-off band counts by its Boltzmann factor at 300 K, or is left out if it's over 0.04 eV away and flat in some direction. A polaron's mass is the conductivity mass times the factor that Feynman's whole solution gives for the ellipsoid that best fits its band.", "With so narrow a calculated gap, ε∞ and a light band's mass can be far off, and the polarons' values with them.", "The remaining notes are on the crystal's structure and ground state.", "Learned potentials relaxed some other structures of this formula and put them higher, and DFT didn't calculate them, so one may still be lower."]}, "run_times": {"this_property": ["r²SCAN DFPT Γ-point phonons, permittivity and Born charges with their ground state (15 atoms, 196 k-points, 8×8×8 k-mesh for the density and further k-points of its own for the field's response): 2.8 min on 16 vCPUs (Intel Xeon).", "r²SCAN single point with band energies, 2 runs (15 atoms, 98 k-points): 21 s (bands at 98 k-points) and 32 s (bands at 196 k-points) on 16 vCPUs (Intel Xeon).", "Together these used 58 vCPU-minutes."]}}